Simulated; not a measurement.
{"material": "TiN(001) on PdSi(011) (MnP structure)", "family": "metal films on silicides and a germanide", "design": {"metal": "TiN(001)", "substrate": "PdSi(011)"}, "interface": "TiN(001) on PdSi(011) (MnP structure)", "metal_structure": "rock salt", "model": "A clean film on a clean face, at 0 K. It is strained to a common cell with at least six of its atoms to a layer, and never to a smaller one or a multiple of that, even where the two lattices match, so it usually meets the face at many different sites. The work of adhesion is the work to part them, or twice the metal's surface energy if that is less. The contact angle follows from it by the Young–Dupré equation.", "method": "r²SCAN+rVV10 with PAW at 450 eV, in the DFT code. The learned potential PET-MAD searched for the face's reconstruction and the film's placing, and DFT relaxed the lowest that it found, with the ceramic's lower half held and the film's outer layers rigid. There is no dipole correction. Each material's crystal and surface energy, and an insulator's band edges, were calculated once beforehand, and aren't among this design's timed runs.", "check_against_measurements": {"summary": "No measurement of wetting was found for these crystals, so the values are unchecked. On insulating oxides and halides, the same method's changes were 0.73 J/m² off, against 0.84 for predicting none.", "properties": {}}, "warnings": ["The film is perfectly ordered, and none of its elements is let gather at a face. Its contact angle is only formal."], "work_of_adhesion_J_per_m2": 1.64, "work_to_part_J_per_m2": 1.64, "work_to_part_before_sides_relax_J_per_m2": 2.12, "work_to_part_by_PET_MAD_J_per_m2": 0.88, "given_back_as_sides_relax_J_per_m2": {"film": 0.4, "ceramic": 0.08}, "contact_angle_degrees": 95, "metal_surface_energy_J_per_m2": 1.78, "ceramic_surface_energy_mean_of_both_faces_J_per_m2": 1.44, "first_layer_above_highest_ceramic_atom_angstrom": 1.97, "first_layer_to_nearest_ceramic_atom": {"N–Si": {"least_angstrom": 1.84, "mean_angstrom": 2.84, "film_atoms": 9, "film_atoms_near_the_least": 2, "near_means_within_angstrom": 0.35}, "N–Pd": {"least_angstrom": 2.89, "mean_angstrom": 3.3, "film_atoms": 9, "film_atoms_near_the_least": 3, "near_means_within_angstrom": 0.35}, "Ti–Si": {"least_angstrom": 2.59, "mean_angstrom": 2.87, "film_atoms": 9, "film_atoms_near_the_least": 5, "near_means_within_angstrom": 0.35}, "Ti–Pd": {"least_angstrom": 2.98, "mean_angstrom": 3.27, "film_atoms": 9, "film_atoms_near_the_least": 6, "near_means_within_angstrom": 0.35}}, "in_the_top_angstrom_of_a_cell_of_the_bare_face": "2 Si and 2 Pd", "area_angstrom2": 78.3, "film_principal_strains": [0.044, -0.066], "angle_as_laid_between_film_shortest_in_plane_bond_and_face_shortest_repeat_degrees": 10.2, "k_mesh": [3, 3, 1], "crystals": ["PdSi is indexed in Pnma, with a = 5.577 Å, b = 3.423 Å, c = 6.132 Å, as DFT relaxed it. It started from the Crystallography Open Database's entry 1527349, which PET-MAD relaxed first."], "structure_relaxed_by_PET_MAD": {"cell_angstrom": [[5.577, 7.023, 0.0], [-5.577, 7.023, 0.0], [0.0, 0.0, 27.172]], "elements": ["Si", "Si", "Si", "Si", "Pd", "Pd", "Pd", "Pd", "Pd", "Pd", "Pd", "Pd", "Si", "Si", "Si", "Si", "Si", "Si", "Si", "Si", "Pd", "Pd", "Pd", "Pd", "Pd", "Pd", "Pd", "Pd", "Si", "Si", "Si", "Si", "Si", "Si", "Si", "Si", "Pd", "Pd", "Pd", "Pd", "Pd", "Pd", "Pd", "Pd", "Si", "Si", "Si", "Si", "Ti", "Ti", "Ti", "Ti", "Ti", "Ti", "Ti", "Ti", "Ti", "N", "N", "N", "N", "N", "N", "N", "N", "N", "Ti", "Ti", "Ti", "Ti", "Ti", "Ti", "Ti", "Ti", "Ti", "N", "N", "N", "N", "N", "N", "N", "N", "N", "Ti", "Ti", "Ti", "Ti", "Ti", "Ti", "Ti", "Ti", "Ti", "N", "N", "N", "N", "N", "N", "N", "N", "N", "Ti", "Ti", "Ti", "Ti", "Ti", "Ti", "Ti", "Ti", "Ti", "N", "N", "N", "N", "N", "N", "N", "N", "N"], "positions_angstrom": [[4.635, 6.199, 5.5], [-0.942, 6.199, 5.5], [-1.846, 9.711, 5.5], [-1.846, 2.688, 5.5], [-0.004, 1.294, 6.296], [-0.004, 8.316, 6.296], [2.793, 4.805, 6.297], [-2.784, 4.805, 6.297], [-0.062, 11.127, 6.508], [-0.062, 4.104, 6.508], [-2.726, 7.616, 6.507], [2.851, 7.616, 6.507], [0.992, 6.2, 7.184], [-4.585, 6.2, 7.184], [1.798, 2.689, 7.184], [1.798, 9.712, 7.184], [-1.004, 7.652, 8.362], [4.572, 7.652, 8.362], [-1.784, 11.164, 8.362], [-1.784, 4.141, 8.362], [0.02, 2.733, 9.105], [0.02, 9.756, 9.105], [2.768, 6.244, 9.105], [-2.808, 6.244, 9.105], [-0.023, 12.637, 9.47], [-0.005, 5.624, 9.424], [-2.767, 9.146, 9.406], [2.797, 9.121, 9.509], [-4.576, 7.728, 10.147], [1.0, 7.693, 10.308], [1.799, 4.212, 10.195], [1.783, 11.226, 10.182], [-0.938, 9.246, 11.365], [-0.994, 2.21, 11.353], [3.747, 5.712, 11.373], [-1.736, 5.732, 11.323], [0.063, 4.345, 12.068], [0.08, 11.319, 12.152], [-2.816, 7.83, 11.925], [2.734, 7.762, 12.303], [0.005, 7.211, 12.494], [-0.039, 0.086, 12.194], [2.807, 3.623, 12.314], [-2.738, 3.6, 12.25], [0.966, 2.185, 12.953], [1.083, 9.364, 13.291], [1.766, 5.635, 13.271], [-3.695, 5.797, 12.942], [1.497, 7.518, 15.26], [3.4, 9.859, 15.329], [0.944, 11.482, 15.201], [-1.52, 12.986, 15.335], [5.124, 12.19, 15.315], [2.721, 13.757, 15.304], [0.229, 15.316, 15.32], [-1.104, 9.066, 15.324], [2.037, 17.597, 15.267], [4.854, 14.148, 15.302], [1.153, 9.477, 15.15], [-1.311, 11.027, 15.312], [1.806, 5.555, 15.129], [3.086, 11.799, 15.359], [0.52, 13.384, 15.354], [3.673, 7.906, 15.31], [2.43, 15.688, 15.346], [5.459, 10.255, 15.346], [1.798, 5.571, 17.369], [3.627, 7.903, 17.44], [1.161, 9.465, 17.366], [-1.315, 11.025, 17.419], [5.51, 10.246, 17.444], [3.035, 11.809, 17.449], [0.53, 13.356, 17.448], [4.908, 14.15, 17.437], [2.43, 15.717, 17.445], [1.481, 7.517, 17.371], [3.332, 9.853, 17.4], [0.872, 11.414, 17.369], [-1.622, 12.975, 17.387], [5.21, 12.202, 17.394], [2.712, 13.754, 17.415], [0.249, 15.32, 17.424], [-0.99, 9.078, 17.383], [2.093, 17.662, 17.382], [1.484, 7.516, 19.56], [3.343, 9.857, 19.56], [0.864, 11.418, 19.56], [-1.614, 12.978, 19.56], [5.202, 12.198, 19.56], [2.723, 13.759, 19.56], [0.245, 15.319, 19.56], [-0.994, 9.077, 19.56], [2.104, 17.66, 19.56], [4.892, 14.149, 19.56], [1.174, 9.467, 19.56], [-1.304, 11.028, 19.56], [1.794, 5.566, 19.56], [3.033, 11.808, 19.56], [0.555, 13.368, 19.56], [3.653, 7.906, 19.56], [2.414, 15.709, 19.56], [5.512, 10.247, 19.56], [1.794, 5.566, 21.672], [3.653, 7.906, 21.672], [1.174, 9.467, 21.672], [-1.304, 11.028, 21.672], [5.512, 10.247, 21.672], [3.033, 11.808, 21.672], [0.555, 13.369, 21.672], [4.892, 14.149, 21.672], [2.414, 15.71, 21.672], [1.484, 7.516, 21.672], [3.343, 9.857, 21.672], [0.864, 11.418, 21.672], [-1.614, 12.978, 21.672], [5.202, 12.198, 21.672], [2.723, 13.759, 21.672], [0.245, 15.319, 21.672], [-0.994, 9.077, 21.672], [2.104, 17.66, 21.672]]}, "structure_relaxed_by_DFT": {"cell_angstrom": [[5.577, 7.023, 0.0], [-5.577, 7.023, 0.0], [0.0, 0.0, 27.172]], "elements": ["Si", "Si", "Si", "Si", "Pd", "Pd", "Pd", "Pd", "Pd", "Pd", "Pd", "Pd", "Si", "Si", "Si", "Si", "Si", "Si", "Si", "Si", "Pd", "Pd", "Pd", "Pd", "Pd", "Pd", "Pd", "Pd", "Si", "Si", "Si", "Si", "Si", "Si", "Si", "Si", "Pd", "Pd", "Pd", "Pd", "Pd", "Pd", "Pd", "Pd", "Si", "Si", "Si", "Si", "Ti", "Ti", "Ti", "Ti", "Ti", "Ti", "Ti", "Ti", "Ti", "N", "N", "N", "N", "N", "N", "N", "N", "N", "Ti", "Ti", "Ti", "Ti", "Ti", "Ti", "Ti", "Ti", "Ti", "N", "N", "N", "N", "N", "N", "N", "N", "N", "Ti", "Ti", "Ti", "Ti", "Ti", "Ti", "Ti", "Ti", "Ti", "N", "N", "N", "N", "N", "N", "N", "N", "N", "Ti", "Ti", "Ti", "Ti", "Ti", "Ti", "Ti", "Ti", "Ti", "N", "N", "N", "N", "N", "N", "N", "N", "N"], "positions_angstrom": [[4.635, 6.199, 5.5], [-0.942, 6.199, 5.5], [-1.846, 9.711, 5.5], [-1.846, 2.688, 5.5], [-0.004, 1.294, 6.296], [-0.004, 8.316, 6.296], [2.793, 4.805, 6.297], [-2.784, 4.805, 6.297], [-0.062, 11.127, 6.508], [-0.062, 4.104, 6.508], [-2.726, 7.616, 6.507], [2.851, 7.616, 6.507], [0.992, 6.2, 7.184], [-4.585, 6.2, 7.184], [1.798, 2.689, 7.184], [1.798, 9.712, 7.184], [-1.004, 7.652, 8.362], [4.572, 7.652, 8.362], [-1.784, 11.164, 8.362], [-1.784, 4.141, 8.362], [0.02, 2.733, 9.105], [0.02, 9.756, 9.105], [2.768, 6.244, 9.105], [-2.808, 6.244, 9.105], [-0.029, 12.63, 9.437], [-0.021, 5.612, 9.408], [-2.761, 9.133, 9.401], [2.805, 9.113, 9.471], [-4.583, 7.721, 10.152], [0.988, 7.701, 10.263], [1.803, 4.207, 10.172], [1.776, 11.214, 10.167], [-0.952, 9.219, 11.425], [-1.01, 2.18, 11.358], [3.746, 5.67, 11.419], [-1.744, 5.703, 11.345], [0.047, 4.325, 12.076], [0.066, 11.3, 12.177], [-2.821, 7.796, 11.973], [2.71, 7.741, 12.229], [0.005, 7.162, 12.452], [-0.06, 0.063, 12.224], [2.777, 3.588, 12.321], [-2.742, 3.559, 12.253], [0.949, 2.166, 12.914], [1.067, 9.328, 13.251], [1.775, 5.628, 13.214], [-3.719, 5.752, 12.889], [1.499, 7.509, 15.226], [3.436, 9.853, 15.205], [0.997, 11.488, 15.137], [-1.488, 12.983, 15.245], [5.108, 12.191, 15.219], [2.7, 13.75, 15.24], [0.251, 15.316, 15.247], [-1.125, 9.06, 15.223], [2.016, 17.592, 15.199], [4.869, 14.149, 15.249], [1.144, 9.472, 15.09], [-1.308, 11.026, 15.249], [1.814, 5.552, 15.053], [3.092, 11.795, 15.287], [0.532, 13.379, 15.309], [3.665, 7.895, 15.247], [2.426, 15.685, 15.289], [5.473, 10.256, 15.267], [1.794, 5.565, 17.238], [3.639, 7.9, 17.354], [1.17, 9.465, 17.236], [-1.304, 11.023, 17.32], [5.503, 10.245, 17.351], [3.051, 11.801, 17.356], [0.546, 13.355, 17.37], [4.906, 14.152, 17.352], [2.417, 15.714, 17.365], [1.482, 7.515, 17.314], [3.336, 9.85, 17.308], [0.879, 11.413, 17.3], [-1.612, 12.973, 17.307], [5.209, 12.199, 17.313], [2.718, 13.751, 17.341], [0.247, 15.318, 17.357], [-0.994, 9.076, 17.299], [2.096, 17.661, 17.309], [1.486, 7.515, 19.478], [3.345, 9.856, 19.478], [0.866, 11.416, 19.478], [-1.612, 12.977, 19.478], [5.204, 12.196, 19.478], [2.725, 13.757, 19.478], [0.246, 15.318, 19.478], [-0.993, 9.075, 19.478], [2.106, 17.658, 19.478], [4.894, 14.147, 19.478], [1.176, 9.465, 19.478], [-1.303, 11.026, 19.478], [1.796, 5.564, 19.478], [3.035, 11.806, 19.478], [0.556, 13.367, 19.478], [3.655, 7.905, 19.478], [2.415, 15.708, 19.478], [5.514, 10.246, 19.478], [1.796, 5.564, 21.591], [3.655, 7.905, 21.591], [1.176, 9.465, 21.591], [-1.303, 11.026, 21.591], [5.514, 10.246, 21.591], [3.035, 11.806, 21.591], [0.556, 13.367, 21.591], [4.894, 14.147, 21.591], [2.415, 15.708, 21.591], [1.486, 7.515, 21.591], [3.345, 9.856, 21.591], [0.866, 11.416, 21.591], [-1.612, 12.977, 21.591], [5.204, 12.196, 21.591], [2.725, 13.757, 21.591], [0.246, 15.318, 21.591], [-0.993, 9.075, 21.591], [2.106, 17.658, 21.591]]}, "notes_on_the_results": {"warnings": ["The ceramic's top, from which the height is taken, is at its highest Si, and 0.20 Å above the bare face's. Of the atoms in its outer 1 Å, 2 of 4 Si have risen by 0.16 to 0.20 Å, 3 of 7 Pd have risen by 0.15 to 0.20 Å and 2 of 4 Si have sunk by 0.14 to 0.16 Å. The rest have kept their heights within 0.1 Å."]}, "run_times": ["search of a film's placings with PET-MAD (120 atoms): 100 s on 16 vCPUs (AMD EPYC).", "r²SCAN+rVV10 relaxation of a slab, 5 runs (48 to 120 atoms): 55 to 282 s each on 16 vCPUs (AMD EPYC, Intel Xeon)."]}